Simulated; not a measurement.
{"formula": "HfIr3", "space_group": "Pm-3m", "property": "surface energy and work function", "of": {"face": "(1 1 1)", "termination": "HfIr3, with HfIr3 at 2.28 Å beneath it as cut"}, "method": {"name": "r²SCAN on a slab", "program": "dft", "known_error": "In our r²SCAN tests, work functions were 0.2 eV too low on average and up to 0.7 (37 faces of 16 crystals), and five elements' mean surface energies within 21% of measurement; compounds' are untested."}, "notes": ["The surface stress is rough: in our test on one face of a metal, it went from 0.8 to 1.9 N/m with the mesh and the thickness.", "The cut breaks 22.3 Hf–Ir (2.79 Å) and 22.3 Ir–Ir (2.79 Å) bonds per nm², for the two new faces together.", "The slab is bare and stoichiometric. A learned potential (PET-OMat) chose its cut and starting positions, from which r²SCAN relaxed it. A reconstruction may have been missed, and no other thickness was tried.", "The values leave out spin–orbit coupling."], "structure": {"cell": {"a": 3.942}, "sites": [["Hf", "1a", 0, 0, 0], ["Ir", "3c", 0, 0.5, 0.5]], "relaxed_in": "r²SCAN", "starting_structure": "a measured one from the Crystallography Open Database", "slab": {"atoms": 28, "thickness_A": 15.9, "surface_cell": {"a": 5.58, "b": 5.58, "gamma": 60.0}}}, "values": {"surface_energy_J_per_m2": 2.67, "work_function_eV": 4.79, "tensile_surface_stress_averaged_over_directions_N_per_m": 2.5, "outer_atoms_move_out_from_slab_middle_A": {"Ir": -0.08, "Hf": -0.03}}, "ground_state": {"method": "r²SCAN", "program": "dft", "energy_above_hull_meV_per_atom": 0, "magnetic_order": "none"}, "run_times": {"this_property": ["The learned potential PET-OMat, first guess at the structure, which DFT may not use (4 atoms): 10 s on 4 vCPUs (AMD EPYC).", "The learned potential PET-OMat, screening and relaxations of candidate slabs, 3 runs (at most 112 atoms): from 27 s (1 face) to 42 s (8 faces) on 16 vCPUs, summing to 1.8 min.", "r²SCAN relaxation in a fixed cell, 5 runs (cell with vacuum): from 18 s (16 atoms, 100 k-points, 4 steps) to 83 s (48 atoms, 35 k-points, 5 steps) on 16 vCPUs, summing to 3.6 min.", "r²SCAN single point, 7 runs: from 15 s (4 atoms, 3,332 k-points) to 89 s (28 atoms, 100 k-points, cell with vacuum) on 4 vCPUs, summing to 5.0 min.", "r²SCAN single point, 3 runs (cell with vacuum): from 51 s (24 atoms, 140 k-points) to 1.7 min (48 atoms, 70 k-points) on 16 vCPUs (AMD EPYC), summing to 3.6 min.", "Together these used 2.8 vCPU-hours.", "These runs were for 5 cuts of its faces together."]}}